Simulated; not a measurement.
{"series": "The ions of TaCl₂₋ₙ(OH)ₙ, in the gas", "what_changes": "the number of Cl ligands that OH replaces, n", "about": "These values are gathered from the members' own records, and the series may have further members that aren't given here. A pair of members is compared in the methods that have both. The methods disagree on it if two put it in opposite orders, each by more than any stated margin, and it's otherwise too close to tell if one is within that margin. Signs are counted likewise. A percentage is null where the mean size is within the margin. Agreement between methods doesn't show that they're right.", "quantities": [{"quantity": "the vertical ionisation energy, in eV", "methods_and_checks": ["Single points in PySCF, in a triple-zeta basis with diffuse functions (quadruple zeta for CCSD(T)), on ωB97X-D3(BJ) structures, with a shared spin–orbit shift and, unless the value is vertical, zero-point energy. A member may never have been made. The check that follows covers only the members that are marked as within it. On 24 measured vertical ionisation energies of transition metals' compounds (d⁰ and d¹⁰ halides and oxides, metallocenes and two carbonyls), ωB97M-V is off by a mean of 0.22 eV (2.3%), which passes the limit of 5% that was set beforehand, as do its trends."], "members": [{"member": "TaCl2", "note": "The methods disagree on the spin of TaCl2: the doublet is lower in ωB97M-V, by up to 0.03 eV. The relaxed TaCl2 is taken as the quartet in every method.", "ωB97M-V": 8.09, "PBE0-D3(BJ)": 8.14, "r²SCAN-D4": 8.08, "B2GP-PLYP-D3(BJ)": 8.01, "CCSD(T)": 8.09}, {"member": "TaCl(OH)", "note": "The methods disagree on the spin of TaCl(OH): the doublet is lower in ωB97M-V, by up to 0.12 eV. The relaxed TaCl(OH) is taken as the quartet in every method.", "ωB97M-V": 7.54, "PBE0-D3(BJ)": 7.63, "r²SCAN-D4": 7.58, "B2GP-PLYP-D3(BJ)": 7.47, "CCSD(T)": 7.55}, {"member": "Ta(OH)2", "note": "The methods disagree on the spin of Ta(OH)2: the quartet is lower in PBE0-D3(BJ), by up to 0.06 eV. The relaxed Ta(OH)2 is taken as the doublet in every method. In the reference determinant of B2GP-PLYP-D3(BJ), Ta(OH)2 is a mixture of spins (⟨S²⟩ is 1.27, against 0.75 for a pure doublet), which makes B2GP-PLYP-D3(BJ) less sure.", "ωB97M-V": 7.32, "PBE0-D3(BJ)": 7.09, "r²SCAN-D4": 7.11, "B2GP-PLYP-D3(BJ)": 7.09, "CCSD(T)": 7.2}], "agreement": {"margin": 0.05, "all methods": {"on_each_member's_sign": {"agree": 3, "disagree": 0}, "on_each_pair's_order": {"agree": 3, "disagree": 0}}, "PBE0-D3(BJ) against ωB97M-V": {"on_each_member's_sign": {"agree": 3, "disagree": 0}, "on_each_pair's_order": {"agree": 3, "disagree": 0}, "mean_difference": -0.03, "mean_absolute_difference_as_percent_of_the_mean_size": 1.6, "mean_absolute_difference_in_changes_between_members_as_percent_of_their_mean_size": 41.6}, "r²SCAN-D4 against ωB97M-V": {"on_each_member's_sign": {"agree": 3, "disagree": 0}, "on_each_pair's_order": {"agree": 3, "disagree": 0}, "mean_difference": -0.06, "mean_absolute_difference_as_percent_of_the_mean_size": 1.1, "mean_absolute_difference_in_changes_between_members_as_percent_of_their_mean_size": 32.5}, "B2GP-PLYP-D3(BJ) against ωB97M-V": {"on_each_member's_sign": {"agree": 3, "disagree": 0}, "on_each_pair's_order": {"agree": 3, "disagree": 0}, "mean_difference": -0.127, "mean_absolute_difference_as_percent_of_the_mean_size": 1.7, "mean_absolute_difference_in_changes_between_members_as_percent_of_their_mean_size": 20.8}, "CCSD(T) against ωB97M-V": {"on_each_member's_sign": {"agree": 3, "disagree": 0}, "on_each_pair's_order": {"agree": 3, "disagree": 0}, "mean_difference": -0.0367, "mean_absolute_difference_as_percent_of_the_mean_size": 0.6, "mean_absolute_difference_in_changes_between_members_as_percent_of_their_mean_size": 16.9}}}, {"quantity": "the adiabatic ionisation energy, in eV", "methods_and_checks": ["Single points in PySCF, in a triple-zeta basis with diffuse functions (quadruple zeta for CCSD(T)), on ωB97X-D3(BJ) structures, with a shared spin–orbit shift and, unless the value is vertical, zero-point energy. A member may never have been made. Each ion has the lowest form that any start reached. Other isomers weren't searched for, and may lie lower. The check that follows covers only the members that are marked as within it. On 23 measured adiabatic ionisation energies of transition metals' compounds (small oxides, carbonyls, Cp compounds and three monofluorides), ωB97M-V is off by a mean of 0.22 eV (2.9%), which passes the limit of 5% that was set beforehand, as do its trends."], "members": [{"member": "TaCl2", "note": "The methods disagree on the spin of TaCl2: the doublet is lower in ωB97M-V, by up to 0.03 eV. The relaxed TaCl2 is taken as the quartet in every method.", "ωB97M-V": 7.72, "PBE0-D3(BJ)": 7.76, "r²SCAN-D4": 7.7, "B2GP-PLYP-D3(BJ)": 7.7, "CCSD(T)": 7.82}, {"member": "TaCl(OH)", "note": "The methods disagree on the spin of TaCl(OH): the doublet is lower in ωB97M-V, by up to 0.12 eV. The relaxed TaCl(OH) is taken as the quartet in every method.", "ωB97M-V": 7.2, "PBE0-D3(BJ)": 7.27, "r²SCAN-D4": 7.22, "B2GP-PLYP-D3(BJ)": 7.21, "CCSD(T)": 7.32}, {"member": "Ta(OH)2", "note": "The methods disagree on the spin of Ta(OH)2: the quartet is lower in PBE0-D3(BJ), by up to 0.06 eV. The relaxed Ta(OH)2 is taken as the doublet in every method. In the reference determinant of B2GP-PLYP-D3(BJ), Ta(OH)2 is a mixture of spins (⟨S²⟩ is 1.27, against 0.75 for a pure doublet), which makes B2GP-PLYP-D3(BJ) less sure. Its own record has more doubts.", "ωB97M-V": 7.09, "PBE0-D3(BJ)": 6.86, "r²SCAN-D4": 6.88, "B2GP-PLYP-D3(BJ)": 6.93, "CCSD(T)": 7.08}], "agreement": {"margin": 0.05, "all methods": {"on_each_member's_sign": {"agree": 3, "disagree": 0}, "on_each_pair's_order": {"agree": 3, "disagree": 0}}, "PBE0-D3(BJ) against ωB97M-V": {"on_each_member's_sign": {"agree": 3, "disagree": 0}, "on_each_pair's_order": {"agree": 3, "disagree": 0}, "mean_difference": -0.04, "mean_absolute_difference_as_percent_of_the_mean_size": 1.5, "mean_absolute_difference_in_changes_between_members_as_percent_of_their_mean_size": 47.6}, "r²SCAN-D4 against ωB97M-V": {"on_each_member's_sign": {"agree": 3, "disagree": 0}, "on_each_pair's_order": {"agree": 3, "disagree": 0}, "mean_difference": -0.07, "mean_absolute_difference_as_percent_of_the_mean_size": 1.1, "mean_absolute_difference_in_changes_between_members_as_percent_of_their_mean_size": 36.5}, "B2GP-PLYP-D3(BJ) against ωB97M-V": {"on_each_member's_sign": {"agree": 3, "disagree": 0}, "on_each_pair's_order": {"agree": 3, "disagree": 0}, "mean_difference": -0.0567, "mean_absolute_difference_as_percent_of_the_mean_size": 0.9, "mean_absolute_difference_in_changes_between_members_as_percent_of_their_mean_size": 27.0}, "CCSD(T) against ωB97M-V": {"on_each_member's_sign": {"agree": 3, "disagree": 0}, "on_each_pair's_order": {"agree": 3, "disagree": 0}, "mean_difference": 0.07, "mean_absolute_difference_as_percent_of_the_mean_size": 1.0, "mean_absolute_difference_in_changes_between_members_as_percent_of_their_mean_size": 20.6}}}, {"quantity": "the adiabatic electron affinity, in eV", "methods_and_checks": ["Single points in PySCF, in a triple-zeta basis with diffuse functions (quadruple zeta for CCSD(T)), on ωB97X-D3(BJ) structures, with a shared spin–orbit shift and, unless the value is vertical, zero-point energy. A member may never have been made. Each ion has the lowest form that any start reached. Other isomers weren't searched for, and may lie lower. The check that follows covers only the members that are marked as within it. On 36 measured adiabatic electron affinities of transition metals' compounds (mostly oxides and carbonyls, with only two halides), ωB97M-V is off by a mean of 0.20 eV (9.8%), which passes the limit of 12% that was set beforehand, as do its trends."], "members": [{"member": "TaCl2", "note": "The methods disagree on the spin of TaCl2: the doublet is lower in ωB97M-V, by up to 0.03 eV. The relaxed TaCl2 is taken as the quartet in every method. The methods disagree on the spin of TaCl2⁻: the singlet is lower in r²SCAN-D4, by up to 0.10 eV. The relaxed TaCl2⁻ is taken as the triplet in every method.", "ωB97M-V": 1.7, "PBE0-D3(BJ)": 1.34, "r²SCAN-D4": 1.2, "B2GP-PLYP-D3(BJ)": 1.56, "CCSD(T)": 1.62}, {"member": "TaCl(OH)", "note": "The methods disagree on the spin of TaCl(OH): the doublet is lower in ωB97M-V, by up to 0.12 eV. The relaxed TaCl(OH) is taken as the quartet in every method. The methods disagree on the spin of TaCl(OH)⁻: the singlet is lower in r²SCAN-D4, by up to 0.09 eV. The relaxed TaCl(OH)⁻ is taken as the triplet in every method.", "ωB97M-V": 1.23, "PBE0-D3(BJ)": 0.92, "r²SCAN-D4": 0.78, "B2GP-PLYP-D3(BJ)": 1.1, "CCSD(T)": 1.18}, {"member": "Ta(OH)2", "note": "The methods disagree on the spin of Ta(OH)2: the quartet is lower in PBE0-D3(BJ), by up to 0.06 eV. The relaxed Ta(OH)2 is taken as the doublet in every method. In the reference determinant of B2GP-PLYP-D3(BJ), Ta(OH)2 is a mixture of spins (⟨S²⟩ is 1.27, against 0.75 for a pure doublet), which makes B2GP-PLYP-D3(BJ) less sure. Its own record has more doubts.", "ωB97M-V": 0.37, "PBE0-D3(BJ)": 0.44, "r²SCAN-D4": 0.28, "B2GP-PLYP-D3(BJ)": 0.38, "CCSD(T)": 0.48}], "agreement": {"margin": 0.05, "all methods": {"on_each_member's_sign": {"agree": 3, "disagree": 0}, "on_each_pair's_order": {"agree": 3, "disagree": 0}}, "PBE0-D3(BJ) against ωB97M-V": {"on_each_member's_sign": {"agree": 3, "disagree": 0}, "on_each_pair's_order": {"agree": 3, "disagree": 0}, "mean_difference": -0.2, "mean_absolute_difference_as_percent_of_the_mean_size": 22.4, "mean_absolute_difference_in_changes_between_members_as_percent_of_their_mean_size": 32.3}, "r²SCAN-D4 against ωB97M-V": {"on_each_member's_sign": {"agree": 3, "disagree": 0}, "on_each_pair's_order": {"agree": 3, "disagree": 0}, "mean_difference": -0.347, "mean_absolute_difference_as_percent_of_the_mean_size": 31.5, "mean_absolute_difference_in_changes_between_members_as_percent_of_their_mean_size": 30.8}, "B2GP-PLYP-D3(BJ) against ωB97M-V": {"on_each_member's_sign": {"agree": 3, "disagree": 0}, "on_each_pair's_order": {"agree": 3, "disagree": 0}, "mean_difference": -0.0867, "mean_absolute_difference_as_percent_of_the_mean_size": 8.5, "mean_absolute_difference_in_changes_between_members_as_percent_of_their_mean_size": 11.3}, "CCSD(T) against ωB97M-V": {"on_each_member's_sign": {"agree": 3, "disagree": 0}, "on_each_pair's_order": {"agree": 3, "disagree": 0}, "mean_difference": -0.00667, "mean_absolute_difference_as_percent_of_the_mean_size": 7.3, "mean_absolute_difference_in_changes_between_members_as_percent_of_their_mean_size": 14.3}}}, {"quantity": "the peak of the total cross section for ionisation by electrons, in Å²", "methods_and_checks": ["The binary-encounter-Bethe (BEB) model, on PySCF's Hartree–Fock orbitals with its threshold moved to DFT's ionisation energy, or on G₀W₀'s levels from ωB97X-D3(BJ). Both have core potentials beyond Ne. On 1 measured peak cross section of a transition metal's compound, BEB on Hartree–Fock's levels is off by 0.30 Å² (2.0%), but that is too few to judge."], "members": [{"member": "TaCl2", "note": "The methods disagree on the spin of TaCl2: the doublet is lower in ωB97M-V, by up to 0.03 eV. The relaxed TaCl2 is taken as the quartet in every method.", "BEB on Hartree–Fock's levels": 11.5, "BEB on G₀W₀'s levels": 12.5}, {"member": "TaCl(OH)", "note": "The methods disagree on the spin of TaCl(OH): the doublet is lower in ωB97M-V, by up to 0.12 eV. The relaxed TaCl(OH) is taken as the quartet in every method.", "BEB on Hartree–Fock's levels": 10.5, "BEB on G₀W₀'s levels": 11.6}, {"member": "Ta(OH)2", "note": "The methods disagree on the spin of Ta(OH)2: the quartet is lower in PBE0-D3(BJ), by up to 0.06 eV. The relaxed Ta(OH)2 is taken as the doublet in every method. In the reference determinant of B2GP-PLYP-D3(BJ), Ta(OH)2 is a mixture of spins (⟨S²⟩ is 1.27, against 0.75 for a pure doublet), which makes B2GP-PLYP-D3(BJ) less sure.", "BEB on Hartree–Fock's levels": 8.96, "BEB on G₀W₀'s levels": 10.5}], "agreement": {"BEB on G₀W₀'s levels against BEB on Hartree–Fock's levels": {"on_each_member's_sign": {"agree": 3, "disagree": 0}, "on_each_pair's_order": {"agree": 3, "disagree": 0}, "mean_difference": 1.21, "mean_absolute_difference_as_percent_of_the_mean_size": 11.8, "mean_absolute_difference_in_changes_between_members_as_percent_of_their_mean_size": 21.3}}}, {"quantity": "the mean static electronic polarisability, in Å³", "methods_and_checks": ["ωB97M-V without its VV10 term, in PySCF, with all electrons in x2c-TZVPPall and diffuse functions. The polarisability is the electronic part alone, from the dipole in small static fields. The check that follows covers only the members that are marked as within it. On 16 measured polarisabilities (of hydrides, halides, three metallocenes and OsO4), ωB97M-V is off by a mean of 0.31 Å³ (3.6%), which passes the limit of 6% that was set beforehand, as do its trends."], "members": [{"member": "TaCl2", "note": "The methods disagree on the spin of TaCl2: the doublet is lower in ωB97M-V, by up to 0.03 eV. The relaxed TaCl2 is taken as the quartet in every method.", "ωB97M-V": 11.2}, {"member": "TaCl(OH)", "note": "The methods disagree on the spin of TaCl(OH): the doublet is lower in ωB97M-V, by up to 0.12 eV. The relaxed TaCl(OH) is taken as the quartet in every method.", "ωB97M-V": 10.2}, {"member": "Ta(OH)2", "note": "The methods disagree on the spin of Ta(OH)2: the quartet is lower in PBE0-D3(BJ), by up to 0.06 eV. The relaxed Ta(OH)2 is taken as the doublet in every method. In the reference determinant of B2GP-PLYP-D3(BJ), Ta(OH)2 is a mixture of spins (⟨S²⟩ is 1.27, against 0.75 for a pure doublet), which makes B2GP-PLYP-D3(BJ) less sure.", "ωB97M-V": 10.2}]}]}